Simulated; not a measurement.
{"formula": "Sr4NiRuO8", "space_group": "Cmmm", "property": "band gap", "method": {"name": "HSE06, without phonons or spin–orbit coupling", "program": "dft", "known_error": "In our tests on 44 magnetic insulators of 3d metals, HSE06 missed the measured gap, mostly an edge of absorption, by 0.7 eV on average, and was usually too wide."}, "notes": ["The least direct gap is taken within one spin.", "An atomic sphere holds only a third to three quarters of a 4d or 5d ion's spin.", "Coordinates of k are in the reciprocal axes of the conventional cell.", "The remaining notes are on the crystal's structure and ground state.", "r²SCAN+U can choose the wrong magnetic order, or give one to a crystal that really has none."], "caution": "Some of these results are doubtful; see the notes after them.", "values": {"band_gap_eV": 1.16, "gap_type": "indirect", "valence_top_at": "zone-boundary point k = (0, 0, 0.5)", "conduction_bottom_at": "zone-boundary point k = (0.5, 0.5, 0.5)", "least_direct_gap_eV": 1.29, "least_direct_gap_at": "zone-boundary point k = (0.5, 0.5, 0.5)", "sizes_of_the_largest_moments_within_atomic_spheres_μB": {"Ru": 1.63, "Ni": 1.03, "O": 0.17}}, "structure": {"cell": {"a": 5.511, "b": 12.396, "c": 5.506}, "sites": [["Sr", "4i", 0, 0.3558, 0], ["Sr", "4j", 0, 0.1418, 0.5], ["Ni", "2a", 0, 0, 0], ["Ru", "2c", 0.5, 0, 0.5], ["O", "4i", 0, 0.1565, 0], ["O", "4j", 0, 0.3394, 0.5], ["O", "8o", 0.2535, 0, 0.2527]], "relaxed_in": "r²SCAN+U (U = 2.4 eV on Ni)", "starting_structure": "a calculated one, made by putting other elements into a structure from the Materials Project or the Crystallography Open Database and relaxing it with the learned potential PET-OMat"}, "ground_state": {"method": "r²SCAN+U", "program": "dft", "energy_above_hull_meV_per_atom": 0, "band_gap_eV": 0.0, "magnetic_order": "ferromagnetic", "kind_of_order_is_decided_in_this_method": false}, "notes_on_the_results": {"notes": ["Both edges belong to the majority spin.", "HSE06 can hold up moments and open a false gap in a compound of a 4d or 5d metal that is really a metal, as many ruthenates and molybdates are.", "The structure was relaxed as a metal's, since r²SCAN+U leaves it no gap.", "The remaining notes are on the crystal's structure and ground state.", "The magnetic order is undecided, since the lowest states are too close to rank with confidence.", "The crystal comes out as a metal with its U, which suits insulators: a U favours moments, and an order of charges or orbitals that would open a gap can be missed.", "The ground state leaves out spin–orbit coupling, which is strong on Ru, and can change or remove the moments, and with them the order and any gap."]}, "run_times": {"this_property": ["HSE06 single point with band energies, 2 runs (14 atoms, 90 k-points, spin-polarised): 39 s (bands at 5 k-points) and 61 s (bands at 12 k-points) on 16 vCPUs (AMD EPYC)."]}}